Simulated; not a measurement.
{"material": "In₀.₂₅Al₀.₅₆₂₅Ga₀.₁₈₇₅Sb/CdS₀.₁₂₅Se₀.₂₅Te₀.₆₂₅ on MgSe₀.₅Te₀.₅(110)", "family": "junctions between semiconductors of different families", "design": {"substrate": "MgSe0.5Te0.5", "face": "110", "first": "In0.25Al0.5625Ga0.1875Sb", "second": "CdS0.125Se0.25Te0.625"}, "junction": "In₀.₂₅Al₀.₅₆₂₅Ga₀.₁₈₇₅Sb/CdS₀.₁₂₅Se₀.₂₅Te₀.₆₂₅ on MgSe₀.₅Te₀.₅(110)", "substrate": "MgSe0.5Te0.5", "face": "110", "method": "VASP. Each layer is strained to the substrate's lattice and relaxed in r²SCAN+rVV10. Its band edges are HSE06's, plus the shift that spin–orbit coupling gives the valence edge in r²SCAN. A superlattice of the two, relaxed in r²SCAN, lines them up. An alloy's conduction edge is the centre of its lowest unfolded valley. Its valence edge comes from the centre of its cell's three top levels, split again by the standard three-band formula, with its parents' calculated splitting under this strain and the cell's own strength of spin–orbit coupling.", "check_against_measurements": {"summary": "Against 14 measured junctions between families, the barrier for holes missed by 0.38 eV on average and by up to 0.75. Ten have germanium or its tin alloy as one side, six of them from one laboratory, and all ten steps came out too large in size. Only two join a III–V to a II–VI, and both came out about 0.2 eV too small. The other two, with silicon and copper chloride, came out 0.6 eV too small, and silicon-rich layers were left out of these rules after that was seen. Ten were measured on (001), where the offset depends on the interface's make-up, and all were calculated on (110). Barriers for electrons missed by 0.34 on average, their changes were no better than predicting none, and the gaps weren't scored.", "properties": {"barrier for holes": {"bar": "missed, with values 0.38 eV off on average against a bar of 0.34, though its error in a change is 0.17 where predicting no change has 0.49", "least_change_taken_as_resolved": "0.65 eV"}}, "failed": {"barrier for electrons": "an error in a change of 0.34 eV, against a bar of 0.17 and 0.33 for predicting no change"}}, "limits": "The atoms are at rest and the interfaces abrupt. Each layer is taken as coherent and uniform, whether or not it could be grown so. This method's gaps are mostly too small, by up to about 0.3 eV in cubic III–V compounds, 0.5 in cubic II–VI ones and 0.9 in ZnO, so it can close a narrow gap that is really open. Real interfaces between families mix and dope each other, which is left out. Against the centre of the top levels in cells of 256 atoms, in r²SCAN without spin–orbit coupling, an alloy's valence edge was mostly within 0.04 eV, but up to 0.12 too low in alloys of very unlike anions, whose highest, partly localised level lay up to 0.18 above it. The small cell also mixes the valleys, so the conduction edge can lie 0.3 eV above the cell's lowest level, and is then uncertain by about 0.1.", "definition": "A barrier is the step in energy that a carrier meets in passing from the first layer into the second, as the mean of the superlattice's two interfaces. For electrons it is the second layer's conduction edge less the first's, and for holes the first layer's valence edge less the second's.", "barriers_eV": {"HSE06": {"electrons": -0.729, "holes": 0.682}, "HSE06 with spin–orbit coupling": {"electrons": -0.729, "holes": 0.688}}, "alignment_as_calculated": "of type II, with electrons in the second layer and holes in the first, whose edges lie 0.44 eV apart (within the method's error of touching)", "first_layer": {"material": "In0.25Al0.5625Ga0.1875Sb", "cell": "one special quasirandom structure of 32 atoms", "unstrained_a_by_Vegards_law_A": 6.245, "mean_strain_in_plane_percent": -0.83, "strain_along_growth_axis_percent": 0.46, "mean_tensile_stress_in_plane_GPa": -0.9, "mean_bond_lengths_A": {"Al–Sb": 2.666, "Ga–Sb": 2.658, "In–Sb": 2.788}, "band_gap_eV": {"HSE06": 1.369, "HSE06 with spin–orbit coupling": 1.167}, "HSE06_valleys_above_conduction_edge_eV": {"L": [0.12, 0.13, 0.0, 0.02], "Γ": [0.01], "Δ": [0.22, 0.21, 0.12], "X": [0.29, 0.26, 0.17]}, "splitting_of_top_two_valence_bands_from_its_parents_under_this_strain_eV": 0.068, "small_cells_own_highest_level_above_the_valence_edge_eV": -0.009, "structure_before_relaxing": {"cell_A": [[8.758, 0.0, 0.0], [0.0, 12.386, 0.0], [0.0, 0.0, 8.876]], "symbols": ["In", "Sb", "In", "Sb", "Al", "Sb", "In", "Sb", "Al", "Sb", "Al", "Sb", "Al", "Sb", "In", "Sb", "Ga", "Sb", "Al", "Sb", "Al", "Sb", "Ga", "Sb", "Ga", "Sb", "Al", "Sb", "Al", "Sb", "Al", "Sb"], "positions_A": [[0.0, 0.0, 1.11], [0.0, 1.548, 3.329], [2.19, 3.096, 3.329], [2.19, 4.645, 1.11], [0.0, 0.0, 5.548], [0.0, 1.548, 7.767], [2.19, 3.096, 7.767], [2.19, 4.645, 5.548], [0.0, 6.193, 1.11], [0.0, 7.741, 3.329], [2.19, 9.29, 3.329], [2.19, 10.838, 1.11], [0.0, 6.193, 5.548], [0.0, 7.741, 7.767], [2.19, 9.29, 7.767], [2.19, 10.838, 5.548], [4.379, 0.0, 1.11], [4.379, 1.548, 3.329], [6.569, 3.096, 3.329], [6.569, 4.645, 1.11], [4.379, 0.0, 5.548], [4.379, 1.548, 7.767], [6.569, 3.096, 7.767], [6.569, 4.645, 5.548], [4.379, 6.193, 1.11], [4.379, 7.741, 3.329], [6.569, 9.29, 3.329], [6.569, 10.838, 1.11], [4.379, 6.193, 5.548], [4.379, 7.741, 7.767], [6.569, 9.29, 7.767], [6.569, 10.838, 5.548]]}, "structure_after_relaxing": {"cell_A": [[8.758, 0.0, 0.0], [0.0, 12.386, 0.0], [0.0, 0.0, 8.873]], "symbols": ["In", "Sb", "In", "Sb", "Al", "Sb", "In", "Sb", "Al", "Sb", "Al", "Sb", "Al", "Sb", "In", "Sb", "Ga", "Sb", "Al", "Sb", "Al", "Sb", "Ga", "Sb", "Ga", "Sb", "Al", "Sb", "Al", "Sb", "Al", "Sb"], "positions_A": [[-0.039, -0.006, 1.118], [-0.091, 1.567, 3.413], [2.215, 3.122, 3.335], [2.198, 4.793, 1.109], [-0.046, -0.016, 5.535], [-0.088, 1.554, 7.681], [2.212, 3.122, 7.756], [2.192, 4.808, 5.546], [-0.044, 6.221, 1.12], [-0.012, 7.758, 3.324], [2.209, 9.277, 3.339], [2.282, 10.844, 1.19], [-0.053, 6.221, 5.532], [-0.093, 7.688, 7.765], [2.205, 9.281, 7.751], [2.189, 10.905, 5.463], [4.431, -0.013, 1.121], [4.475, 1.48, 3.32], [6.547, 3.123, 3.333], [6.564, 4.617, 1.107], [4.42, -0.017, 5.536], [4.466, 1.469, 7.774], [6.545, 3.116, 7.753], [6.55, 4.627, 5.543], [4.428, 6.21, 1.124], [4.394, 7.725, 3.33], [6.553, 9.272, 3.338], [6.485, 10.724, 1.109], [4.42, 6.215, 5.535], [4.47, 7.656, 7.766], [6.55, 9.274, 7.753], [6.563, 10.785, 5.545]]}}, "second_layer": {"material": "CdS0.125Se0.25Te0.625", "cell": "one special quasirandom structure of 32 atoms", "unstrained_a_by_Vegards_law_A": 6.342, "mean_strain_in_plane_percent": -2.35, "strain_along_growth_axis_percent": 2.42, "mean_tensile_stress_in_plane_GPa": -1.5, "mean_bond_lengths_A": {"Cd–S": 2.561, "Cd–Se": 2.652, "Cd–Te": 2.796}, "band_gap_eV": {"HSE06": 1.322, "HSE06 with spin–orbit coupling": 1.126}, "HSE06_valleys_above_conduction_edge_eV": {"Γ": [0.0], "L": [1.55, 1.57, 1.19, 1.19], "X": [2.0, 1.99, 1.66], "Δ": [2.08, 2.08, 1.77]}, "splitting_of_top_two_valence_bands_from_its_parents_under_this_strain_eV": 0.133, "small_cells_own_highest_level_above_the_valence_edge_eV": 0.044, "structure_before_relaxing": {"cell_A": [[8.758, 0.0, 0.0], [0.0, 12.386, 0.0], [0.0, 0.0, 9.098]], "symbols": ["Cd", "Se", "Cd", "Te", "Cd", "Te", "Cd", "Te", "Cd", "Te", "Cd", "S", "Cd", "Te", "Cd", "Te", "Cd", "S", "Cd", "Se", "Cd", "Te", "Cd", "Te", "Cd", "Te", "Cd", "Se", "Cd", "Te", "Cd", "Se"], "positions_A": [[0.0, 0.0, 1.137], [0.0, 1.548, 3.412], [2.19, 3.096, 3.412], [2.19, 4.645, 1.137], [0.0, 0.0, 5.686], [0.0, 1.548, 7.961], [2.19, 3.096, 7.961], [2.19, 4.645, 5.686], [0.0, 6.193, 1.137], [0.0, 7.741, 3.412], [2.19, 9.29, 3.412], [2.19, 10.838, 1.137], [0.0, 6.193, 5.686], [0.0, 7.741, 7.961], [2.19, 9.29, 7.961], [2.19, 10.838, 5.686], [4.379, 0.0, 1.137], [4.379, 1.548, 3.412], [6.569, 3.096, 3.412], [6.569, 4.645, 1.137], [4.379, 0.0, 5.686], [4.379, 1.548, 7.961], [6.569, 3.096, 7.961], [6.569, 4.645, 5.686], [4.379, 6.193, 1.137], [4.379, 7.741, 3.412], [6.569, 9.29, 3.412], [6.569, 10.838, 1.137], [4.379, 6.193, 5.686], [4.379, 7.741, 7.961], [6.569, 9.29, 7.961], [6.569, 10.838, 5.686]]}, "structure_after_relaxing": {"cell_A": [[8.758, 0.0, 0.0], [0.0, 12.386, 0.0], [0.0, 0.0, 9.186]], "symbols": ["Cd", "Se", "Cd", "Te", "Cd", "Te", "Cd", "Te", "Cd", "Te", "Cd", "S", "Cd", "Te", "Cd", "Te", "Cd", "S", "Cd", "Se", "Cd", "Te", "Cd", "Te", "Cd", "Te", "Cd", "Se", "Cd", "Te", "Cd", "Se"], "positions_A": [[0.054, -0.098, 1.252], [-0.026, 1.462, 3.395], [2.255, 2.838, 3.436], [2.196, 4.535, 1.199], [-0.088, 0.058, 5.633], [-0.033, 1.415, 8.079], [2.197, 3.062, 8.028], [2.196, 4.536, 5.677], [-0.105, 6.124, 1.156], [-0.022, 7.776, 3.4], [2.19, 9.444, 3.268], [2.207, 10.912, 1.191], [0.002, 6.262, 5.739], [-0.019, 7.802, 8.086], [2.196, 9.521, 8.221], [2.202, 10.852, 5.707], [4.331, -0.04, 1.305], [4.408, 1.447, 3.393], [6.506, 2.934, 3.348], [6.56, 4.522, 1.211], [4.461, 0.108, 5.569], [4.411, 1.396, 8.071], [6.559, 3.162, 8.143], [6.561, 4.529, 5.694], [4.483, 6.137, 1.151], [4.402, 7.777, 3.4], [6.57, 9.506, 3.447], [6.556, 10.895, 1.189], [4.377, 6.274, 5.744], [4.399, 7.801, 8.086], [6.563, 9.574, 8.047], [6.55, 10.881, 5.709]]}}, "superlattice_before_relaxing": {"cell_A": [[8.758, 0.0, 0.0], [0.0, 12.386, 0.0], [0.0, 0.0, 36.117]], "symbols": ["In", "Sb", "In", "Sb", "Al", "Sb", "In", "Sb", "Al", "Sb", "Al", "Sb", "Al", "Sb", "In", "Sb", "Ga", "Sb", "Al", "Sb", "Al", "Sb", "Ga", "Sb", "Ga", "Sb", "Al", "Sb", "Al", "Sb", "Al", "Sb", "In", "Sb", "In", "Sb", "Al", "Sb", "In", "Sb", "Al", "Sb", "Al", "Sb", "Al", "Sb", "In", "Sb", "Ga", "Sb", "Al", "Sb", "Al", "Sb", "Ga", "Sb", "Ga", "Sb", "Al", "Sb", "Al", "Sb", "Al", "Sb", "Cd", "Se", "Cd", "Te", "Cd", "Te", "Cd", "Te", "Cd", "Te", "Cd", "S", "Cd", "Te", "Cd", "Te", "Cd", "S", "Cd", "Se", "Cd", "Te", "Cd", "Te", "Cd", "Te", "Cd", "Se", "Cd", "Te", "Cd", "Se", "Cd", "Se", "Cd", "Te", "Cd", "Te", "Cd", "Te", "Cd", "Te", "Cd", "S", "Cd", "Te", "Cd", "Te", "Cd", "S", "Cd", "Se", "Cd", "Te", "Cd", "Te", "Cd", "Te", "Cd", "Se", "Cd", "Te", "Cd", "Se"], "positions_A": [[8.719, 12.38, 1.118], [8.667, 1.567, 3.413], [2.215, 3.122, 3.335], [2.198, 4.793, 1.109], [8.712, 12.37, 5.535], [8.67, 1.554, 7.681], [2.212, 3.122, 7.756], [2.192, 4.808, 5.546], [8.714, 6.221, 1.12], [8.747, 7.758, 3.324], [2.209, 9.277, 3.339], [2.282, 10.844, 1.19], [8.705, 6.221, 5.532], [8.665, 7.688, 7.765], [2.205, 9.281, 7.751], [2.189, 10.905, 5.463], [4.431, 12.373, 1.121], [4.475, 1.48, 3.32], [6.547, 3.123, 3.333], [6.564, 4.617, 1.107], [4.42, 12.369, 5.536], [4.466, 1.469, 7.774], [6.545, 3.116, 7.753], [6.55, 4.627, 5.543], [4.428, 6.21, 1.124], [4.394, 7.725, 3.33], [6.553, 9.272, 3.338], [6.485, 10.724, 1.109], [4.42, 6.215, 5.535], [4.47, 7.656, 7.766], [6.55, 9.274, 7.753], [6.563, 10.785, 5.545], [8.719, 12.38, 9.991], [8.667, 1.567, 12.285], [2.215, 3.122, 12.208], [2.198, 4.793, 9.982], [8.712, 12.37, 14.408], [8.67, 1.554, 16.554], [2.212, 3.122, 16.629], [2.192, 4.808, 14.419], [8.714, 6.221, 9.993], [8.747, 7.758, 12.197], [2.209, 9.277, 12.211], [2.282, 10.844, 10.062], [8.705, 6.221, 14.405], [8.665, 7.688, 16.637], [2.205, 9.281, 16.624], [2.189, 10.905, 14.336], [4.431, 12.373, 9.993], [4.475, 1.48, 12.193], [6.547, 3.123, 12.206], [6.564, 4.617, 9.98], [4.42, 12.369, 14.409], [4.466, 1.469, 16.646], [6.545, 3.116, 16.626], [6.55, 4.627, 14.415], [4.428, 6.21, 9.996], [4.394, 7.725, 12.203], [6.553, 9.272, 12.21], [6.485, 10.724, 9.982], [4.42, 6.215, 14.408], [4.47, 7.656, 16.638], [6.55, 9.274, 16.626], [6.563, 10.785, 14.418], [0.054, 12.288, 18.997], [8.732, 1.462, 21.14], [2.255, 2.838, 21.181], [2.196, 4.535, 18.944], [8.67, 0.058, 23.378], [8.726, 1.415, 25.824], [2.197, 3.062, 25.773], [2.196, 4.536, 23.422], [8.653, 6.124, 18.902], [8.737, 7.776, 21.145], [2.19, 9.444, 21.014], [2.207, 10.912, 18.936], [0.002, 6.262, 23.485], [8.739, 7.802, 25.832], [2.196, 9.521, 25.966], [2.202, 10.852, 23.452], [4.331, 12.346, 19.051], [4.408, 1.447, 21.139], [6.506, 2.934, 21.094], [6.56, 4.522, 18.956], [4.461, 0.108, 23.314], [4.411, 1.396, 25.817], [6.559, 3.162, 25.888], [6.561, 4.529, 23.44], [4.483, 6.137, 18.896], [4.402, 7.777, 21.146], [6.57, 9.506, 21.192], [6.556, 10.895, 18.935], [4.377, 6.274, 23.49], [4.399, 7.801, 25.831], [6.563, 9.574, 25.792], [6.55, 10.881, 23.454], [0.054, 12.288, 28.183], [8.732, 1.462, 30.326], [2.255, 2.838, 30.367], [2.196, 4.535, 28.13], [8.67, 0.058, 32.564], [8.726, 1.415, 35.01], [2.197, 3.062, 34.959], [2.196, 4.536, 32.608], [8.653, 6.124, 28.087], [8.737, 7.776, 30.331], [2.19, 9.444, 30.2], [2.207, 10.912, 28.122], [0.002, 6.262, 32.671], [8.739, 7.802, 35.017], [2.196, 9.521, 35.152], [2.202, 10.852, 32.638], [4.331, 12.346, 28.237], [4.408, 1.447, 30.325], [6.506, 2.934, 30.279], [6.56, 4.522, 28.142], [4.461, 0.108, 32.5], [4.411, 1.396, 35.002], [6.559, 3.162, 35.074], [6.561, 4.529, 32.626], [4.483, 6.137, 28.082], [4.402, 7.777, 30.332], [6.57, 9.506, 30.378], [6.556, 10.895, 28.12], [4.377, 6.274, 32.675], [4.399, 7.801, 35.017], [6.563, 9.574, 34.978], [6.55, 10.881, 32.64]]}, "superlattice_after_relaxing": {"cell_A": [[8.758, 0.0, 0.0], [0.0, 12.386, 0.0], [0.0, 0.0, 36.117]], "symbols": ["In", "Sb", "In", "Sb", "Al", "Sb", "In", "Sb", "Al", "Sb", "Al", "Sb", "Al", "Sb", "In", "Sb", "Ga", "Sb", "Al", "Sb", "Al", "Sb", "Ga", "Sb", "Ga", "Sb", "Al", "Sb", "Al", "Sb", "Al", "Sb", "In", "Sb", "In", "Sb", "Al", "Sb", "In", "Sb", "Al", "Sb", "Al", "Sb", "Al", "Sb", "In", "Sb", "Ga", "Sb", "Al", "Sb", "Al", "Sb", "Ga", "Sb", "Ga", "Sb", "Al", "Sb", "Al", "Sb", "Al", "Sb", "Cd", "Se", "Cd", "Te", "Cd", "Te", "Cd", "Te", "Cd", "Te", "Cd", "S", "Cd", "Te", "Cd", "Te", "Cd", "S", "Cd", "Se", "Cd", "Te", "Cd", "Te", "Cd", "Te", "Cd", "Se", "Cd", "Te", "Cd", "Se", "Cd", "Se", "Cd", "Te", "Cd", "Te", "Cd", "Te", "Cd", "Te", "Cd", "S", "Cd", "Te", "Cd", "Te", "Cd", "S", "Cd", "Se", "Cd", "Te", "Cd", "Te", "Cd", "Te", "Cd", "Se", "Cd", "Te", "Cd", "Se"], "positions_A": [[8.74, 12.415, 1.243], [8.67, 1.729, 3.444], [2.209, 3.3, 3.36], [2.183, 4.887, 1.076], [8.706, 12.528, 5.571], [8.666, 1.695, 7.729], [2.211, 3.259, 7.806], [2.191, 4.953, 5.598], [8.74, 6.355, 1.203], [8.756, 7.911, 3.38], [2.199, 9.437, 3.414], [2.28, 10.868, 1.19], [8.703, 6.362, 5.58], [8.662, 7.844, 7.801], [2.202, 9.441, 7.819], [2.186, 11.07, 5.528], [4.402, 12.395, 1.27], [4.462, 1.645, 3.36], [6.545, 3.285, 3.411], [6.57, 4.822, 1.242], [4.422, 12.525, 5.572], [4.47, 1.614, 7.813], [6.547, 3.26, 7.836], [6.549, 4.767, 5.63], [4.388, 6.303, 1.268], [4.378, 7.891, 3.405], [6.556, 9.414, 3.385], [6.481, 10.828, 1.149], [4.42, 6.359, 5.593], [4.471, 7.818, 7.811], [6.552, 9.437, 7.814], [6.562, 10.934, 5.592], [8.724, 12.535, 10.05], [8.673, 1.737, 12.337], [2.222, 3.301, 12.294], [2.198, 4.934, 10.032], [8.709, 12.497, 14.421], [8.669, 1.548, 16.631], [2.184, 3.124, 16.547], [2.19, 5.007, 14.512], [8.718, 6.366, 10.018], [8.75, 7.901, 12.211], [2.214, 9.409, 12.287], [2.285, 10.993, 10.144], [8.702, 6.424, 14.443], [8.645, 7.839, 16.686], [2.19, 9.415, 16.726], [2.189, 11.038, 14.414], [4.431, 12.524, 10.03], [4.476, 1.643, 12.218], [6.548, 3.292, 12.287], [6.566, 4.769, 10.05], [4.431, 12.487, 14.39], [4.464, 1.551, 16.604], [6.568, 3.118, 16.589], [6.563, 4.799, 14.506], [4.425, 6.354, 10.026], [4.396, 7.855, 12.232], [6.553, 9.402, 12.274], [6.487, 10.877, 10.053], [4.433, 6.413, 14.473], [4.493, 7.852, 16.687], [6.569, 9.46, 16.749], [6.571, 10.909, 14.481], [0.051, 12.264, 18.832], [8.724, 1.286, 21.094], [2.255, 2.65, 21.167], [2.197, 4.47, 19.016], [8.678, -0.101, 23.338], [8.726, 1.275, 25.77], [2.201, 2.919, 25.736], [2.196, 4.387, 23.382], [8.609, 6.026, 18.777], [8.735, 7.616, 21.096], [2.191, 9.29, 20.931], [2.206, 10.824, 18.881], [0.001, 6.118, 23.45], [8.736, 7.649, 25.803], [2.197, 9.367, 25.902], [2.203, 10.686, 23.383], [4.333, 12.33, 18.866], [4.417, 1.273, 21.084], [6.507, 2.773, 20.989], [6.558, 4.311, 18.775], [4.455, -0.051, 23.268], [4.412, 1.246, 25.77], [6.555, 3.023, 25.796], [6.561, 4.38, 23.333], [4.525, 6.042, 18.77], [4.407, 7.619, 21.094], [6.572, 9.345, 21.128], [6.557, 10.749, 18.821], [4.377, 6.129, 23.449], [4.402, 7.647, 25.796], [6.562, 9.421, 25.722], [6.552, 10.731, 23.384], [0.049, 12.138, 28.122], [8.732, 1.295, 30.272], [2.257, 2.667, 30.288], [2.197, 4.401, 28.087], [8.681, -0.057, 32.553], [8.737, 1.465, 34.931], [2.233, 3.13, 35.081], [2.207, 4.328, 32.55], [8.648, 5.99, 28.077], [8.734, 7.624, 30.346], [2.186, 9.297, 30.124], [2.206, 10.761, 28.052], [0.001, 6.02, 32.647], [8.725, 7.642, 34.984], [2.231, 9.339, 35.009], [2.203, 10.728, 32.551], [4.338, 12.193, 28.194], [4.41, 1.276, 30.298], [6.505, 2.765, 30.183], [6.559, 4.374, 28.063], [4.449, 0.001, 32.533], [4.403, 1.352, 35.063], [6.529, 3.191, 35.135], [6.549, 4.323, 32.544], [4.487, 6.004, 28.066], [4.404, 7.637, 30.329], [6.573, 9.371, 30.326], [6.557, 10.735, 28.057], [4.376, 6.058, 32.634], [4.413, 7.576, 35.006], [6.526, 9.432, 34.875], [6.548, 10.779, 32.577]]}, "run_times": ["r²SCAN+rVV10 relaxation of a strained layer in VASP, 2 runs (32 atoms): 1,666 to 2,049 s each on 16 vCPUs (Intel Xeon).", "r²SCAN and HSE06 levels of a strained layer in VASP, 2 runs (32 atoms): 1,136 to 2,609 s each on 16 vCPUs (AMD EPYC, Intel Xeon).", "r²SCAN levels of a strained layer, without and with spin–orbit coupling, in VASP, 2 runs (32 atoms): 769 to 1,108 s each on 16 vCPUs (AMD EPYC, Intel Xeon).", "r²SCAN relaxation of the superlattice in VASP (128 atoms): 2,415 s on 60 vCPUs (Intel Xeon)."]}